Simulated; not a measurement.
{"formula": "C12H16Cl4N2O6Pt", "space_group": "P-1", "property": "electric field gradients and quadrupole couplings", "method": {"name": "r²SCAN+rVV10", "program": "dft", "known_error": "In our tests on 74 crystals, 83 quadrupole couplings of various elements lay typically 10% from the measured ones, and within 25% four times in five, though small ones can be far off."}, "notes": ["The gradients are for atoms at rest. Vzz is the tensor's principal value of largest size. A coupling is the size of eQVzz/h, for the isotope's tabulated quadrupole moment Q (Stone, IAEA, INDC(NDS)-0833, 2021). A site's number counts its element's sites in the structure's order.", "Spin–orbit coupling is left out, which can move the gradients at and beside Pt. In our tests it moved some heavy elements' by next to nothing, and Bi's in Bi₂Se₃ by over half.", "Our tests had no ²H, and no ¹⁴N in a molecule. Where water or a CH₃, NH₃ or NH₄ group turns, a measured coupling is an average, and can be far smaller.", "The remaining notes are on the crystal's structure and ground state.", "With spin–orbit coupling a gap in r²SCAN+rVV10 is usually too narrow, so it needn't be nearer the real one than the gap without."], "caution": "Some of these results are doubtful; see the notes after them.", "values": {"sites": {"N": {"Vzz_1e21_V_per_m2": 1.68, "asymmetry": 0.09, "isotope": "14N", "quadrupole_coupling_size_MHz": 0.831, "highest_NQR_line_MHz": 0.641}, "H1": {"Vzz_1e21_V_per_m2": 2.7, "asymmetry": 0.04, "isotope": "2H", "quadrupole_coupling_size_MHz": 0.187, "highest_NQR_line_MHz": 0.142}, "H2": {"Vzz_1e21_V_per_m2": 2.81, "asymmetry": 0.04, "isotope": "2H", "quadrupole_coupling_size_MHz": 0.194, "highest_NQR_line_MHz": 0.147}, "H3": {"Vzz_1e21_V_per_m2": 3.94, "asymmetry": 0.1, "isotope": "2H", "quadrupole_coupling_size_MHz": 0.273, "highest_NQR_line_MHz": 0.211}, "H4": {"Vzz_1e21_V_per_m2": 2.01, "asymmetry": 0.12, "isotope": "2H", "quadrupole_coupling_size_MHz": 0.139, "highest_NQR_line_MHz": 0.108}, "H5": {"Vzz_1e21_V_per_m2": 2.75, "asymmetry": 0.06, "isotope": "2H", "quadrupole_coupling_size_MHz": 0.19, "highest_NQR_line_MHz": 0.145}, "H6": {"Vzz_1e21_V_per_m2": 3.3, "asymmetry": 0.13, "isotope": "2H", "quadrupole_coupling_size_MHz": 0.228, "highest_NQR_line_MHz": 0.179}, "H7": {"Vzz_1e21_V_per_m2": 2.81, "asymmetry": 0.12, "isotope": "2H", "quadrupole_coupling_size_MHz": 0.194, "highest_NQR_line_MHz": 0.152}, "H8": {"Vzz_1e21_V_per_m2": 2.79, "asymmetry": 0.06, "isotope": "2H", "quadrupole_coupling_size_MHz": 0.193, "highest_NQR_line_MHz": 0.147}, "Pt": {"Vzz_1e21_V_per_m2": null}, "C1": {"Vzz_1e21_V_per_m2": 3.32, "asymmetry": 0.36}, "C2": {"Vzz_1e21_V_per_m2": 3.56, "asymmetry": 0.7}, "C3": {"Vzz_1e21_V_per_m2": 3.5, "asymmetry": 0.27}, "C4": {"Vzz_1e21_V_per_m2": 3.51, "asymmetry": 0.21}, "C5": {"Vzz_1e21_V_per_m2": -3.55, "asymmetry": 0.73}, "C6": {"Vzz_1e21_V_per_m2": -3.42, "asymmetry": 0.86}, "O1": {"Vzz_1e21_V_per_m2": -14.1, "asymmetry": 0.19, "isotope": "17O", "quadrupole_coupling_size_MHz": 8.71, "highest_NQR_line_MHz": 2.59}, "O2": {"Vzz_1e21_V_per_m2": 12.2, "asymmetry": 0.1, "isotope": "17O", "quadrupole_coupling_size_MHz": 7.58, "highest_NQR_line_MHz": 2.27}, "O3": {"Vzz_1e21_V_per_m2": -13.8, "asymmetry": 0.75, "isotope": "17O", "quadrupole_coupling_size_MHz": 8.55, "highest_NQR_line_MHz": 2.36}, "Cl1": {"Vzz_1e21_V_per_m2": 19.5, "asymmetry": 0.09, "Vzz_axis": "towards a neighbouring Pt", "isotope": "35Cl", "quadrupole_coupling_size_MHz": 38.6, "highest_NQR_line_MHz": 19.3}, "Cl2": {"Vzz_1e21_V_per_m2": 20.0, "asymmetry": 0.09, "Vzz_axis": "towards a neighbouring Pt", "isotope": "35Cl", "quadrupole_coupling_size_MHz": 39.4, "highest_NQR_line_MHz": 19.7}}}, "structure": {"cell": {"a": 6.902, "b": 8.415, "c": 8.721, "alpha": 86.2, "beta": 71.68, "gamma": 67.22}, "sites": [["N", "2i", 0.4519, 0.1724, 0.7872], ["H", "2i", 0.0428, 0.5508, 0.7943], ["H", "2i", 0.1737, 0.0477, 0.6028], ["H", "2i", 0.3118, 0.7279, 0.7107], ["H", "2i", 0.3538, 0.4075, 0.3749], ["H", "2i", 0.3818, 0.4137, 0.8831], ["H", "2i", 0.3466, 0.6874, 0.5293], ["H", "2i", 0.4098, 0.8809, 0.1753], ["H", "2i", 0.5121, 0.9319, 0.697], ["Pt", "1a", 0, 0, 0], ["C", "2i", 0.0884, 0.308, 0.6887], ["C", "2i", 0.1146, 0.6213, 0.3623], ["C", "2i", 0.1433, 0.414, 0.7691], ["C", "2i", 0.2178, 0.1322, 0.6614], ["C", "2i", 0.328, 0.3418, 0.8188], ["C", "2i", 0.4027, 0.0667, 0.7123], ["O", "2i", 0.1803, 0.7167, 0.4126], ["O", "2i", 0.2095, 0.4526, 0.3466], ["O", "2i", 0.4218, 0.6991, 0.6041], ["Cl", "2i", 0.1192, 0.1214, 0.1641], ["Cl", "2i", 0.2931, 0.7389, 0.9845]], "relaxed_in": "r²SCAN+rVV10", "starting_structure": "a measured one from the Crystallography Open Database"}, "ground_state": {"method": "r²SCAN+rVV10", "program": "dft", "energy_above_hull_meV_per_atom": 157, "magnetic_order": "none"}, "notes_on_the_results": {"notes": ["In 10²¹ V/m², Vzz comes out as −14.3 (asymmetry 0.15) at Pt. That isn't given as a value, since it's what is left of large parts that cancel, on which our codes have disagreed.", "By Löwdin's projections, Cl1's p orbital along the axis of Vzz holds 1.62 electrons, and the two across it 1.94 each on average; Cl2's p orbital along the axis of Vzz holds 1.62 electrons, and the two across it 1.95 each on average. These counts move charge from anions to cations, so they compare only between sites with like neighbours, and to about 0.03 electron. In our tests such counts followed large changes of a gradient, but not always those of about 10%.", "Where the asymmetry is near 1, Vzz's sign and axis say little.", "The remaining notes are on the crystal's structure and ground state.", "In our tests on crystals of molecules, so narrow a gap in r²SCAN+rVV10 was typically 25 to 40% narrower than HSE06's."]}, "run_times": {"this_property": ["r²SCAN+rVV10 single point with electric field gradients (41 atoms, 96 k-points): 21 s on 16 vCPUs (AMD EPYC).", "r²SCAN+rVV10 single point (41 atoms, 96 k-points): 36 s on 16 vCPUs (AMD EPYC).", "Together these used 15 vCPU-minutes."]}}